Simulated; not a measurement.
{"formula": "Ce3Al", "space_group": "P2_1/m", "property": "electric field gradients and quadrupole couplings", "method": {"name": "r²SCAN", "program": "dft", "known_error": "In our tests on 74 crystals, none a known magnet or with a U, 83 quadrupole couplings lay typically 10% from the measured ones, but small ones can be far off, and in four salts with nearly degenerate d orbitals Fe's Mössbauer splittings were mostly 1.6 to 3 times too large."}, "notes": ["The gradients are for atoms at rest. Vzz is the tensor's principal value of largest size. A coupling is the size of eQVzz/h, for the isotope's tabulated quadrupole moment Q (Stone, IAEA, INDC(NDS)-0833, 2021). A site's number counts its element's sites in the structure's order.", "Spin–orbit coupling is left out, which can move the gradients at and beside Ce. In our tests it moved some heavy elements' by next to nothing, and Bi's in Bi₂Se₃ by over half.", "The gradients are those of the magnetic state, whose order, uneven filling of the orbitals or slight distortion can give a site a gradient or an asymmetry that the structure's symmetry forbids. Where it makes a site's atoms differ, the largest is given. An NQR line leaves out the hyperfine field of that order, which would split it.", "The remaining notes are on the crystal's structure and ground state.", "A real form can lie above another if it is made at high pressure or temperature. DFT can also misrank two forms, as r²SCAN puts rutile above anatase, and hcp Co above bcc.", "r²SCAN leaves the 4f electron of trivalent Ce at the Fermi level, which can make an insulator a metal. A partly filled 4f shell has several states in r²SCAN, and a calculation can end in one that is up to 0.1 eV per atom above the lowest.", "r²SCAN can give a metal moments that are too large, or that the real one lacks, and can choose the wrong order."], "caution": "Some of these results are doubtful; see the notes after them.", "values": {"sites": {"Ce1": {"Vzz_1e21_V_per_m2": null}, "Ce2": {"Vzz_1e21_V_per_m2": null}, "Ce3": {"Vzz_1e21_V_per_m2": null}, "Ce4": {"Vzz_1e21_V_per_m2": null}, "Ce5": {"Vzz_1e21_V_per_m2": null}, "Ce6": {"Vzz_1e21_V_per_m2": null}, "Al1": {"Vzz_1e21_V_per_m2": 0.62, "asymmetry": 0.63, "Vzz_axis": "along a (towards a neighbouring Ce)", "isotope": "27Al", "quadrupole_coupling_size_MHz": 2.2, "highest_NQR_line_MHz": 0.619}, "Al2": {"Vzz_1e21_V_per_m2": 0.87, "asymmetry": 0.28, "Vzz_axis": "along c", "isotope": "27Al", "quadrupole_coupling_size_MHz": 3.09, "highest_NQR_line_MHz": 0.912}}}, "structure": {"cell": {"a": 6.755, "b": 5.264, "c": 11.866, "beta": 88.92}, "sites": [["Ce", "2e", -0.013, 0.25, 0.1747], ["Ce", "2e", 0.2429, 0.25, 0.8952], ["Ce", "2e", 0.2274, 0.25, 0.4236], ["Ce", "2e", 0.4977, 0.25, 0.7044], ["Ce", "2e", 0.7246, 0.25, 0.8962], ["Ce", "2e", 0.7748, 0.25, 0.4274], ["Al", "2e", -0.0047, 0.25, 0.6673], ["Al", "2e", 0.501, 0.25, 0.1561]], "relaxed_in": "r²SCAN", "starting_structure": "a measured one from the Crystallography Open Database"}, "ground_state": {"method": "r²SCAN", "program": "dft", "energy_above_hull_meV_per_atom": 11, "magnetic_order": "ferromagnetic", "kind_of_order_is_decided_in_this_method": false}, "notes_on_the_results": {"notes": ["In 10²¹ V/m², Vzz comes out as −10.3 (asymmetry 0.27) at Ce1, +10.9 (asymmetry 0.83) at Ce2, −11.0 (asymmetry 0.57) at Ce3, +9.91 (asymmetry 0.35) at Ce4, +12.5 (asymmetry 0.44) at Ce5 and −8.61 (asymmetry 0.72) at Ce6. That isn't given as a value, since the f shell may be partly filled, and this calculation can't be relied on for which of its orbitals are filled.", "By Löwdin's projections, Al1's p orbital along the axis of Vzz holds 0.72 electrons, and the two across it 0.71 each on average; Al2's p orbital along the axis of Vzz holds 0.73 electrons, and the two across it 0.69 each on average. These counts move charge from anions to cations, so they compare only between sites with like neighbours, and to about 0.03 electron. In our tests an imbalance of under 0.2 electron followed the gradient poorly.", "Where the asymmetry is near 1, Vzz's sign and axis say little.", "The remaining notes are on the crystal's structure and ground state.", "The crystal's relaxation moved far from the starting structure.", "Its volume ends 7% smaller than in the measured structure from which it began, which is beyond the usual error.", "The crystal lies 11 meV per atom above another structure of this formula, one from the Materials Project in space group Pm-3m.", "The magnetic order is undecided, since the lowest states are too close to rank with confidence."]}, "run_times": {"this_property": ["r²SCAN single point with electric field gradients, 2 runs (16 atoms, spin-polarised): 4.1 min (210 k-points) and 6.0 min (448 k-points) on 16 vCPUs (AMD EPYC).", "r²SCAN single point (16 atoms, 240 k-points, spin-polarised): 5.2 min on 16 vCPUs (AMD EPYC).", "Together these used 4.1 vCPU-hours."]}}